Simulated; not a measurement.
{"formula": "Cu2HgGeTe2Se2", "space_group": "C2", "property": "point defect", "of": {"defect": "F on Te's site"}, "method": {"name": "r²SCAN+rVV10 supercell at one k-point, searched from several starting structures in PBEsol, corrected for its size, and set against HSE06's band edges", "program": "VASP 6.6.1, with our DFT code for the band edges and the permittivity, and pydefect 0.10.1 for the correction", "known_error": "Twenty donors' levels were 0.15 eV from measured ones on average, but the seven deeper than 0.1 eV were 0.4 off and the worst 1.4; formation energies were 0.5 eV off for Schottky and Frenkel pairs, nearly all in halides, and a like calculation of neutral oxygen vacancies was 0.8 eV off; those tests had no host whose gap r²SCAN closes."}, "notes": ["Charges from +1 to −1 were calculated, in a supercell of 48 atoms whose images lie 11.1 Å apart. There, at one mean-value k-point, away from Γ, VASP relaxed twelve defect structures with PBEsol, and then, with r²SCAN+rVV10, the best at each charge that the defect held. A relaxation stops, often at its first step in the second functional, once it is predicted to gain under 4 meV more in the first or 8 meV in the second, and that gain is counted. One that runs out of steps may have up to 50 meV left. The size correction (after Kumagai and Oba) uses a static permittivity of 16.2 to 19.0 by axis, from our DFT code's perturbation theory with r²SCAN. That functional gives this crystal next to no gap, so the permittivity is a rough one, from a coarse k-mesh that avoids the points of high symmetry.", "F₂ is taken as no richer than at 1000 K and 1 bar, and all else is at 0 K.", "The remaining notes are on the crystal's structure and ground state.", "r²SCAN+rVV10 puts Cu's and Ag's filled d levels too high, so such a compound's gap is typically 0.6 to 1.1 eV too narrow, and can close."], "caution": "Some of these results are doubtful; see the notes after them.", "values": {"host_band_gap_eV": 0.42, "stable_charges": [1, 0], "transition_levels": [{"charges": "+1/0", "above_valence_band_eV": 0.42, "below_conduction_band_eV": 0.0, "kind": "shallow donor"}], "formation_energy_with_fermi_level_at_valence_band_top_eV": {"+1": 1.07, "0": 1.49, "-1": 2.28}, "formation_energy_with_fermi_level_in_mid_gap_eV": 1.28, "growth_for_these_energies": {"favours_the_defect": "most", "chemical_potentials_from_elements_at_0_K_eV": {"F": -3.33, "Te": -0.14}, "in_equilibrium_with": ["the phases into which the crystal would decompose, in its place", "elemental Ge", "solid GeTe from Alexandria", "solid Ge₃F₈ from the Materials Project"]}}, "structure": {"cell": {"a": 12.838, "b": 5.965, "c": 5.95, "beta": 116.75}, "sites": [["Cu", "4c", 0.2498, 0, 0.2773], ["Hg", "2a", 0, 0.5035, 0], ["Ge", "2b", 0, 0.0315, 0.5], ["Te", "4c", 0.1416, 0.7773, 0.8699], ["Se", "4c", 0.134, 0.2424, 0.3976]], "relaxed_in": "r²SCAN+rVV10", "starting_structure": "a calculated one from the Open Quantum Materials Database"}, "ground_state": {"method": "r²SCAN+rVV10", "program": "our DFT code", "energy_above_hull_meV_per_atom": 20, "magnetic_order": "none"}, "notes_on_the_results": {"notes": ["Aligned by the mean electrostatic potential, HSE06's valence-band top lies 0.41 eV below r²SCAN+rVV10's, and its conduction-band bottom 0.01 eV above r²SCAN+rVV10's, whose gap is 0.01 eV with the supercell's settings. Since its bands meet or nearly do, r²SCAN+rVV10's edges needn't be the same states as HSE06's, so whatever rests on them is rough. Spin–orbit coupling is left out, and may narrow that gap by up to a few tenths of an eV. Unless it is said below, a deep level stays put while those edges move, so its depth changes by that edge's shift.", "The level (+1/0) is shallow: no deeper state of its electron was found by a search that began in PBEsol, and a hydrogen-like model with a calculated band mass of 0.095 free-electron masses binds it by under 0.01 eV. No negative state was found to be stable in the gap (though the crossing (+1/−1) lies only 0.18 eV inside the conduction band).", "At a charge of +1, it has 1 Ge at 1.78 Å, where Te had 2 Cu at 2.56 Å, 1 Ge at 2.62 Å and 1 Hg at 2.80 Å (of which 2 Cu are now 3.53 to 3.56 Å away and 1 Hg is now 3.49 Å away), and lies 0.9 Å off the site.", "At a charge of −1 it or the atoms near it can rearrange, but the best such structure that was found misses being stable by 0.37 eV where it comes nearest: it has 1 Cu at 1.99 Å, 1 Hg at 2.39 Å and 1 Ge at 2.62 Å, where Te had 2 Cu at 2.56 Å, 1 Ge at 2.62 Å and 1 Hg at 2.80 Å (of which 1 Cu is now 3.63 Å away), and lies 1.0 Å off the site.", "These energies put the crystal 20 meV per atom above its competing phases of other formulas, which is within the functional's error, so it is taken as level with them, which narrows the chemical potentials' range or fixes them.", "With so narrow a gap in r²SCAN the bands are far from parabolic, so the band mass is rough, and so is a shallow level's depth. Only the nearest neighbours are listed, so longer bonds may be left out."]}, "run_times": {"this_property": ["Our DFT code, r²SCAN single point (8 atoms, 48 k-points): 11 s on 4 vCPUs (AMD EPYC).", "Our DFT code, r²SCAN single point (8 atoms, 432 k-points): 17 s on 16 vCPUs (AMD EPYC).", "Our DFT code, r²SCAN single point with band energies (8 atoms, 216 k-points, bands at 282 k-points): 35 s on 16 vCPUs (AMD EPYC).", "Our DFT code, r²SCAN single point with band energies, 3 runs (8 atoms): from 13 s (5×5×5 k-mesh, bands at 4 k-points) to 29 s (216 k-points, bands at 15 k-points) on 4 vCPUs (AMD EPYC), summing to 69 s.", "Our DFT code, HSE06 single point with band energies, 2 runs (8 atoms, 75 k-points): 2.3 min (bands at 2 k-points) and 2.4 min (bands at 5 k-points) on 16 vCPUs (AMD EPYC).", "Our DFT code, HSE06 single point (8 atoms, 75 k-points): 1.8 min on 16 vCPUs (AMD EPYC).", "Our DFT code, r²SCAN DFPT permittivity and Born charges with their ground state (8 atoms, 42 k-points): 3.1 min on 16 vCPUs (AMD EPYC).", "Our DFT code, r²SCAN DFPT Γ-point phonons with their ground state (8 atoms, 42 k-points): 14 min on 16 vCPUs (AMD EPYC).", "pydefect, finite-size charge corrections, 10 runs: 2 to 4 s each on 4 vCPUs (Intel Xeon), summing to 29 s.", "Its runs, timed or not, include those on the perfect crystal, and any on an element, but not those behind its hull of competing phases."]}}